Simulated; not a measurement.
{"formula": "NiPdNbTe3", "space_group": "P2_1/m", "property": "orbital make-up of the electronic states", "method": {"name": "r²SCAN+rVV10, with Löwdin's projections of the states", "program": "our DFT code", "known_error": "In our tests on 61 crystals, our DFT code and VASP agreed within 0.05 eV on a centre and 1 point on a share nine times in ten, but another choice of orbitals often changes a share by 10 to 60% of itself, and typically moves a centre by 0.1 eV, or by 0.3 for an early metal's d and 0.7 for a metal's p."}, "notes": ["Our DFT code projects the states on free atoms' orbitals, made orthogonal by Löwdin's method, and our own script averages over energy, so counts and shares are approximate.", "A shell's centre is the mean energy of the middle 80% of its filled states, over all its element's atoms, and its marks are the means around their 10% and 90% points. Its count includes its share of the bonds, so a formally empty shell has one too.", "Energies are from the Fermi level, and states are counted down to −12 eV, or −17 for Nb 4d, Te 5s and Te 5p. A shell may have gaps between its marks, so its centre is a mean and needn't be a level. Weight in a distant band can pull a mark far out, and the centre too.", "Densities of states are of both spins, and are converged to about 5%, except beside narrow peaks and in dips. Those at the Fermi level are averaged over about 0.1 eV, so beside a steep edge they take in its tail.", "The rest of the states lies in shells that aren't named, such as most elements' outer s, or in no orbital, as between the atoms. Most metals' empty p shells aren't projected on, so their neighbours' counts and shares take in part of that weight.", "These states are calculated without spin–orbit coupling, which would split Te 5p."], "structure": {"cell": {"a": 7.667, "b": 3.719, "c": 10.39, "beta": 106.19}, "sites": [["Ni", "2e", 0.0923, 0.25, 0.0886], ["Pd", "2e", 0.5567, 0.25, 0.4249], ["Nb", "2e", 0.7228, 0.25, 0.7069], ["Te", "2e", 0.0813, 0.25, 0.8415], ["Te", "2e", 0.191, 0.25, 0.4784], ["Te", "2e", 0.4369, 0.25, 0.1572]], "relaxed_in": "r²SCAN+rVV10", "starting_structure": "a calculated one from the Open Quantum Materials Database"}, "values": {"filled_shells": {"Ni 3d": {"electrons_per_atom": 8.9, "centre_eV": -1.74, "lower_mark_eV": -3.4, "upper_mark_eV": -0.5}, "Pd 4d": {"electrons_per_atom": 9.3, "centre_eV": -3.27, "lower_mark_eV": -5.1, "upper_mark_eV": -1.2}, "Nb 4d": {"electrons_per_atom": 4.3, "centre_eV": -2.57, "lower_mark_eV": -6.6, "upper_mark_eV": -0.5}, "Te 5s": {"electrons_per_atom": 1.8, "centre_eV": -11.48, "lower_mark_eV": -12.4, "upper_mark_eV": -6.7}, "Te 5p": {"electrons_per_atom": 4.2, "centre_eV": -3.23, "lower_mark_eV": -5.4, "upper_mark_eV": -0.7}}, "states_at_the_fermi_level_per_eV_per_atom": 0.44, "mean_states_per_eV_per_atom_in_ranges_from_the_fermi_level": {"−1.5 to 0 eV": 1.02, "−0.3 to 0 eV": 0.74, "0 to 0.3 eV": 0.34, "0 to 1.5 eV": 0.42}, "shares_at_the_fermi_level_percent": {"Te 5p": 38, "Ni 3d": 30, "Nb 4d": 20, "Pd 4d": 8, "Te 5s": 1, "the rest": 4}, "states_at_the_fermi_level_per_eV_per_atom_of_its_element": {"Ni 3d": 0.79, "Pd 4d": 0.2, "Nb 4d": 0.54, "Te 5s": 0.008, "Te 5p": 0.33}}, "ground_state": {"method": "r²SCAN+rVV10", "program": "our DFT code", "energy_above_hull_meV_per_atom": 30, "magnetic_order": "none"}, "notes_on_the_results": {"notes": ["Within 1.5 eV of the Fermi level the density of states, per eV and atom and averaged over about 0.1 eV, is highest (1.31) at −1.25 eV. Within 1.5 eV of the Fermi level it is lowest (0.13) at +0.65 eV.", "The remaining notes are on the crystal's structure and ground state.", "The crystal lies 30 meV per atom above another structure of this formula, one from OQMD in space group P2_1/m too but with its atoms arranged differently."]}, "run_times": {"this_property": ["Our DFT code, r²SCAN+rVV10 single point with density of states (12 atoms, 200 k-points, 1,134-point k-mesh for the density of states): 1.8 min on 16 vCPUs (Intel Xeon)."]}}